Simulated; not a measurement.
{"series": "Capture at the (+2/+1) level of interstitial B, in several hosts", "what_changes": "the host", "about": "These values are gathered from the members' own records, and the series may have further members that aren't given here. A pair of members is compared in the methods that have both. The methods disagree on it if two put it in opposite orders, each by more than any stated margin, and it's otherwise too close to tell if one is within that margin. Signs are counted likewise. A percentage is null where the mean size is within the margin. Agreement between methods doesn't show that they're right.", "quantities": [{"quantity": "the level above the valence band, in eV", "methods_and_checks": ["DFT, in supercells of 120 to 224 sites, with the screened hybrid HSE06, r²SCAN with 1/ε∞ of exact exchange (DD-r²SCAN), the middle-range hybrid HISS and plain r²SCAN. Each has its own band edges and its own curves, along the line between the two charges' minima. A small v is a vacancy. HSE06's levels passed their lab check, missing 55 measured ones, mostly in Si, Ge and GaN, by 0.13 eV on average (10% of the gap), while HISS's and r²SCAN's failed it. HSE06's differences within a host missed by 0.14 eV, nearly their own mean size, its only three in oxides were about 0.4 eV too shallow, and no gate oxide or silicon nitride was checked."], "members": [{"member": "B_i in 4H-SiC", "note": "Its own record has further notes.", "HSE06": 1.48, "DD-r²SCAN": 1.66, "HISS": 1.83, "r²SCAN": 1.11}, {"member": "B_i in cubic BN", "note": "+2 is never the stable charge. Its own record has further notes.", "HSE06": 1.19, "DD-r²SCAN": 1.61, "HISS": 1.46, "r²SCAN": 0.73}], "agreement": {"margin": 0.03, "all methods": {"on_each_member's_sign": {"agree": 2, "disagree": 0}, "on_each_pair's_order": {"agree": 1, "disagree": 0}}, "DD-r²SCAN against HSE06": {"on_each_member's_sign": {"agree": 2, "disagree": 0}, "on_each_pair's_order": {"agree": 1, "disagree": 0}, "mean_difference": 0.3, "mean_absolute_difference_as_percent_of_the_mean_size": 22.5, "mean_absolute_difference_in_changes_between_members_as_percent_of_their_mean_size": 82.8}, "HISS against HSE06": {"on_each_member's_sign": {"agree": 2, "disagree": 0}, "on_each_pair's_order": {"agree": 1, "disagree": 0}, "mean_difference": 0.31, "mean_absolute_difference_as_percent_of_the_mean_size": 23.2, "mean_absolute_difference_in_changes_between_members_as_percent_of_their_mean_size": 27.6}, "r²SCAN against HSE06": {"on_each_member's_sign": {"agree": 2, "disagree": 0}, "on_each_pair's_order": {"agree": 1, "disagree": 0}, "mean_difference": -0.415, "mean_absolute_difference_as_percent_of_the_mean_size": 31.1, "mean_absolute_difference_in_changes_between_members_as_percent_of_their_mean_size": 31.0}}}, {"quantity": "the mean of the two charges' relaxation energies, in eV", "methods_and_checks": ["DFT, in supercells of 120 to 224 sites, with the screened hybrid HSE06, r²SCAN with 1/ε∞ of exact exchange (DD-r²SCAN), the middle-range hybrid HISS and plain r²SCAN. Each has its own band edges and its own curves, along the line between the two charges' minima. A small v is a vacancy. These missed their lab check: 20 in HSE06, mostly in GaN, were too large by 0.17 eV on average (53% of their mean), as an offset and not a factor, though changes within a host were good to 28%."], "members": [{"member": "B_i in 4H-SiC", "note": "Its own record has further notes.", "DD-r²SCAN": 0.58, "HISS": 0.6, "r²SCAN": 0.54}, {"member": "B_i in cubic BN", "note": "+2 is never the stable charge. Its own record has further notes.", "HSE06": 1.94, "DD-r²SCAN": 2.07, "HISS": 2.18, "r²SCAN": 1.86}]}, {"quantity": "the classical barrier to capturing a hole, in eV, where the level is in the gap and the curves give one under 2.5", "methods_and_checks": ["DFT, in supercells of 120 to 224 sites, with the screened hybrid HSE06, r²SCAN with 1/ε∞ of exact exchange (DD-r²SCAN), the middle-range hybrid HISS and plain r²SCAN. Each has its own band edges and its own curves, along the line between the two charges' minima. A small v is a vacancy. These missed their lab check: half of 16 in HSE06 were 0.12 to 2.3 eV where the measured activation energy is under 0.09, so a high one doesn't show that the real capture is slow."], "members": [{"member": "B_i in 4H-SiC", "note": "Its own record has further notes."}, {"member": "B_i in cubic BN", "note": "+2 is never the stable charge. Its own record has further notes.", "HSE06": 0.0, "HISS": 0.03}]}]}